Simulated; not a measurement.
{"formula": "La2Ni2O5", "space_group": "C2/c", "property": "relaxed structure and formation energy", "method": {"name": "r²SCAN+U (U = 2.4 eV on Ni)", "program": "dft", "known_error": "On oxides and halides with a U in our tests, it missed measured formation enthalpies by 0.03 eV per atom and volumes by 1% on average. Its competing phases and elements may have used one too. Put on one zero, their energies agreed within 0.13 meV per atom in nine of ten, but about one magnetic run in fifty ended in another state."}, "notes": ["A learned potential took the relaxation's first steps, and DFT finished it. No distortion of lower symmetry was looked for, except any that an order of spins or orbitals brings, so the crystal may be unstable against one.", "The hull is built from a list of measured and predicted phases of these elements, in the same method. Most of those were relaxed by a learned potential and then loosely by DFT, which in a few left the potential's cell as it was.", "The energies of the metals with a U, and of O₂, F₂ and Cl₂, each have a shift that is fitted to measured formation enthalpies.", "A label such as Ni1 counts that element's sites, in the structure's order.", "The formation energy is relative to double hcp La, Ni's fitted energy and O₂'s fitted energy.", "The relaxed crystal is itself among the listed phases, one from the Materials Project.", "In our tests on oxides of divalent Mn or Ni, the gap in r²SCAN with a U was mostly too narrow, by up to 1.8 eV.", "r²SCAN+U can choose the wrong magnetic order, or give one to a crystal that really has none."], "caution": "Some of these results are doubtful; see the notes after them.", "structure": {"cell": {"a": 7.837, "b": 7.805, "c": 7.513, "beta": 94.45}, "sites": [["La", "8f", 0.2483, 0.238, 0.2493], ["Ni", "4a", 0, 0, 0], ["Ni", "4b", 0, 0.5, 0], ["O", "4e", 0, 0.5561, 0.25], ["O", "8f", 0.0316, 0.2329, 0.4563], ["O", "8f", 0.2317, 0.0364, 0.9752]], "relaxed_in": "r²SCAN+U (U = 2.4 eV on Ni)", "before_relaxation": {"source": "a calculated one from the Materials Project", "space_group": "C2/c", "cell": {"a": 7.875, "b": 7.967, "c": 7.558, "beta": 96.05}, "sites": [["La", "8f", 0.2471, 0.2306, 0.2486], ["Ni", "4a", 0, 0, 0], ["Ni", "4b", 0, 0.5, 0], ["O", "4e", 0, 0.561, 0.25], ["O", "8f", 0.037, 0.2317, 0.4552], ["O", "8f", 0.229, 0.0433, 0.9611]]}}, "values": {"formation_energy_eV_per_atom": -2.552, "energy_above_hull_meV_per_atom": 92, "band_gap_eV": 2.29, "gap_is_direct": false, "least_direct_gap_eV": 2.44, "density_g_per_cm3": 6.89, "volume_Å3_per_atom": 12.73, "magnetic_order": "antiferromagnetic", "kind_of_order_is_decided_in_this_method": true, "net_moment_μB_per_formula_unit": 0.0, "dimensions_of_bonding": 3, "is_polar": false, "nearest_neighbours_Å": {"Ni–O": 1.86, "La–O": 2.39}, "neighbours": {"La": "10 O (7 at 2.39 to 2.74 and 3 at 3.11 to 3.25 Å) and 8 Ni at 3.19 to 3.49 Å", "Ni1": "4 O (2 at 1.86 and 2 at 1.87 Å) and 6 La (2 at 3.19, 2 at 3.32 and 2 at 3.37 Å) [NiO₄ square]", "Ni2": "6 O (2 at 1.93, 2 at 2.12 and 2 at 2.13 Å) [NiO₆ octahedron, uneven bonds, angles 86 to 94°]", "O1": "2 Ni at 1.93 Å (154° apart) and 2 La at 2.43 Å", "O2": "2 Ni at 1.87 and 2.13 Å (155° apart) and 3 La (1 at 2.39, 1 at 2.58 and 1 at 2.71 Å)", "O3": "2 Ni at 1.86 and 2.12 Å (160° apart) and 4 La (3 at 2.45 to 2.74 and 1 at 3.11 Å)"}, "shortest_distances_of_other_pairs_Å": {"La–La": 3.75, "Ni–Ni": 3.76}, "lowest_mixture_of_other_formulas": [{"formula": "La2O3", "space_group": "P-3m1", "share_of_atoms": 0.556, "formation_energy_eV_per_atom": -3.771, "structure_is_from": "the Materials Project"}, {"formula": "NiO", "space_group": "Fm-3m", "share_of_atoms": 0.444, "formation_energy_eV_per_atom": -1.234, "structure_is_from": "the Materials Project"}], "energy_above_that_mixture_meV_per_atom": 92}, "notes_on_the_results": {"notes": ["Through its 10 O, La shares faces with 6 La and 4 Ni, edges with 4 Ni, and corners with 10 La. Through its 4 O, Ni1 shares edges with 8 La, and corners with 4 Ni (Ni–O–Ni 155 to 160°). Through its 6 O, Ni2 shares faces with 8 La, and corners with 6 Ni (Ni–O–Ni 154 to 160°).", "Another structure of this formula, one from the Materials Project in space group Ima2, lies 15 meV per atom below the crystal. That structure has a formation energy of −2.567 eV per atom and 13.5 Å³ per atom, and is listed with 18 atoms in its primitive cell. On its own mesh of k-points, that structure's gap is 1.9 eV in r²SCAN+U (a full calculation may find another magnetic order, and a gap that differs by about 1 eV).", "Occupations of the d shells' natural orbitals, out of 1 for each spin, with U = 2.4 eV on Ni: Ni1, majority 0.99 × 3, 0.89, 0.43 and minority 0.99 × 3, 0.89, 0.34; Ni2, majority 1.00 × 2, 0.99 × 2, 0.98 and minority 0.99 × 3, 0.20, 0.12.", "The electrons with a U may settle in several states, and this is the lowest that a search found in this cell.", "The band gap is indirect, from the zone-boundary point k = (0.5, 0.5, −0.5) to the zone-boundary point k = (1, 0, 0). The least direct gap lies at Γ. Here k is in the reciprocal axes of the conventional cell."]}, "run_times": {"relaxation_and_ground_state": ["r²SCAN+U single point, 12 runs (18 atoms): from 10 s (45 k-points, light settings) to 48 s (36 k-points, spin-polarised) on 4 vCPUs, summing to 4.7 min.", "r²SCAN+U single point, 13 runs (spin-polarised): from 9 s (18 atoms, 45 k-points, light settings) to 48 s (72 atoms, 12 k-points, light settings) on 16 vCPUs (AMD EPYC), summing to 4.8 min.", "r²SCAN+U search for the lowest filling of the orbitals, 2 runs (18 atoms, 16 k-points, spin-polarised, light settings): 37 s to 5.5 min each on 4 vCPUs (Intel Xeon).", "r²SCAN+U relaxation (18 atoms, 45 k-points, spin-polarised, 6 steps): 75 s on 4 vCPUs (Intel Xeon Platinum 8488C).", "r²SCAN+U relaxation (18 atoms, 192 k-points, spin-polarised, 4 steps): 36 s on 16 vCPUs (AMD EPYC).", "r²SCAN+U single point with band energies, 2 runs (18 atoms, 192 k-points, spin-polarised): 2.4 min (bands at 28 k-points) and 2.8 min (bands at 134 k-points) on 4 vCPUs (Intel Xeon).", "Together these used 2.6 vCPU-hours."]}}